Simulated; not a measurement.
{"formula": "GaCr(BO3)2", "space_group": "R-3", "property": "phonon spectrum", "method": {"name": "harmonic phonons by finite displacements in r²SCAN+U", "program": "The DFT code for the forces and phonopy 4.13 for the interpolation, with our own scripts for the force constants and sums", "known_error": "In our tests of r²SCAN on magnetic insulators, mostly with a U, the highest optical frequency at Γ, without any longitudinal shift, was typically 1% from the measured one and at worst 35% (17 crystals), and the entropy, which lacks the spins' part, up to 22% too low (4)."}, "notes": ["The force constants are from frozen waves at 4 distinct wavevectors, on a superlattice that is at least 9 Å across.", "The LO–TO splitting is from Born charges and ε∞ found by perturbation theory with PBEsol+U, on the crystal as relaxed in PBEsol+U, with a U of 2.8 eV on Cr, so the longitudinal modes and the highest frequency are less sure than the rest.", "The optical frequencies at Γ are without the shift of the longitudinal modes.", "On a superlattice under 10 Å across the displacements may be off by 5% or more, since it has few of the long waves on which they rest.", "The sums over the modes are given whether or not the crystal survives to each temperature, and leave out anharmonicity, thermal expansion and the spins' part.", "An instability between the calculated wavevectors could be missed, as could a weak one to a uniform strain.", "The Debye temperature is that of a Debye spectrum with the same mean frequency, and can lie far from the usual one, which rests on the sound waves.", "The dispersion's lines are in the reciprocal axes of the conventional cell, and run from Γ up to the wave that doubles the primitive cell. A point with * is interpolated, which is least sure for the lowest branches, and can make a real mode imaginary. At ζ = 0 the longitudinal modes have their shift for that direction. On a superlattice under 10 Å across, a low mode with * can be off by half or more, as one was in our test of HfVGe.", "Wavevectors q are in the reciprocal axes of the conventional cell.", "The remaining notes are on the crystal's structure and ground state.", "In our tests on oxides, the gap in r²SCAN with a U missed measured ones by 0.5 eV on average, and was about as often too wide as too narrow.", "r²SCAN+U can choose the wrong magnetic order, or give one to a crystal that really has none."], "structure": {"cell": {"a": 4.579, "c": 14.253}, "sites": [["Ga", "3a", 0, 0, 0], ["Cr", "3b", 0, 0, 0.5], ["B", "6c", 0, 0, 0.2505], ["O", "18f", 0.0011, 0.3011, 0.7495]], "relaxed_in": "r²SCAN+U (U = 1 eV on Cr)", "starting_structure": "a calculated one from the Alexandria database"}, "values": {"has_imaginary_modes": false, "highest_frequency_cm-1": 1387, "optical_frequencies_at_gamma_cm-1": [246, 246, 262, 296, 296, 297, 297, 354, 392, 428, 428, 430, 430, 458, 520, 670, 670, 689, 689, 704, 747, 935, 953, 1239, 1239, 1257, 1257], "highest_longitudinal_frequency_at_gamma_cm-1": 1387, "frequencies_at_zone_boundary_cm-1": {"q = (0, 0, 3/2)": [157, 157, 163, 163, 226, 264, 298, 298, 330, 330, 359, 381, 414, 414, 438, 438, 489, 506, 671, 671, 689, 689, 783, 788, 944, 945, 1240, 1240, 1256, 1256], "q = (0, 1/2, 1)": [169, 178, 185, 234, 251, 266, 291, 318, 323, 334, 380, 390, 396, 417, 431, 451, 455, 479, 648, 649, 686, 697, 720, 733, 948, 953, 1258, 1269, 1285, 1358], "q = (1/2, 0, 1/2)": [176, 188, 199, 229, 231, 259, 279, 301, 346, 346, 355, 362, 417, 421, 435, 443, 458, 472, 649, 652, 691, 698, 723, 727, 947, 951, 1253, 1276, 1320, 1342]}, "dispersion_cm-1": {"(ζ, 0, 0)": {"ζ = 0": [0, 0, 0, 246, 261, 262, 296, 297, 297, 298, 354, 392, 428, 430, 430, 458, 504, 520, 670, 670, 689, 704, 709, 747, 935, 953, 1239, 1257, 1257, 1387], "ζ = 3/4*": [136, 144, 192, 233, 248, 266, 287, 314, 319, 333, 348, 374, 412, 429, 435, 454, 468, 491, 655, 667, 679, 692, 748, 749, 944, 947, 1250, 1264, 1295, 1304], "ζ = 3/2": [169, 178, 185, 234, 251, 266, 291, 318, 323, 334, 380, 390, 396, 417, 431, 451, 455, 479, 648, 649, 686, 697, 720, 733, 948, 953, 1258, 1269, 1285, 1358]}, "(ζ, ζ, 0)": {"ζ = 0": [0, 0, 0, 246, 261, 262, 296, 297, 297, 298, 354, 392, 428, 430, 430, 458, 504, 520, 670, 670, 689, 704, 709, 747, 935, 953, 1239, 1257, 1257, 1387], "ζ = 1/3*": [178, 190, 192, 217, 256, 274, 285, 290, 336, 350, 366, 375, 403, 409, 434, 445, 464, 470, 650, 660, 682, 688, 724, 725, 951, 951, 1263, 1273, 1327, 1330], "ζ = 1/2": [169, 178, 185, 234, 251, 266, 291, 318, 323, 334, 380, 390, 396, 417, 431, 451, 455, 479, 648, 649, 686, 697, 720, 733, 948, 953, 1258, 1269, 1285, 1358]}, "(0, 0, ζ)": {"ζ = 0": [0, 0, 0, 246, 246, 296, 296, 297, 297, 324, 365, 392, 428, 428, 430, 430, 487, 520, 670, 670, 689, 689, 747, 803, 935, 953, 1239, 1239, 1257, 1257], "ζ = 3/4*": [84, 84, 135, 221, 221, 290, 290, 309, 321, 321, 363, 385, 419, 419, 436, 436, 486, 514, 671, 671, 689, 689, 761, 799, 938, 950, 1240, 1240, 1257, 1257], "ζ = 3/2": [157, 157, 163, 163, 226, 264, 298, 298, 330, 330, 359, 381, 414, 414, 438, 438, 489, 506, 671, 671, 689, 689, 783, 788, 944, 945, 1240, 1240, 1256, 1256]}}, "density_of_states": {"bin_width_cm-1": 100, "percent_of_modes": [1, 9, 15, 16, 19, 1, 13, 7, 0, 7, 0, 0, 9, 4]}, "mean_frequency_cm-1": 570, "mean_frequency_by_element_cm-1": {"Ga": 228, "Cr": 321, "B": 905, "O": 557}, "debye_temperature_of_the_mean_frequency_K": 1093, "widest_gap_cm-1": 283, "branch_groups": [{"branches": 18, "range_cm-1": [0, 521], "kinetic_energy_percent": {"O": 59, "Ga": 16, "Cr": 16}}, {"branches": 6, "range_cm-1": [640, 803], "kinetic_energy_percent": {"O": 73, "B": 25}}, {"branches": 2, "range_cm-1": [935, 954], "kinetic_energy_percent": {"O": 99}}, {"branches": 4, "range_cm-1": [1237, 1387], "kinetic_energy_percent": {"B": 73, "O": 26}}], "zero_point_energy_meV_per_atom": 106.0, "vibrational_free_energy_meV_per_atom": {"50 K": 106, "100 K": 106, "200 K": 101, "298 K": 92, "600 K": 35, "1000 K": -90}, "vibrational_entropy_J_per_K_mol_atoms": {"50 K": 0.2, "100 K": 1.6, "200 K": 6.5, "298 K": 11.6, "600 K": 24.2, "1000 K": 35.5}, "isochoric_heat_capacity_J_per_K_mol_atoms": {"50 K": 0.7, "100 K": 3.9, "200 K": 10.6, "298 K": 14.8, "600 K": 20.8, "1000 K": 23.2}, "isochoric_specific_heat_at_298_K_J_per_g_K": 0.619, "mean_on_site_force_constant_N_per_m": {"Ga": 257, "Cr": 368, "B": 623, "O": 369}, "rms_displacement_along_one_axis_at_298_K_Å": {"Ga": 0.056, "Cr": 0.051, "B": 0.061, "O": 0.064}, "rms_displacement_along_one_axis_at_0_K_Å": {"Ga": 0.035, "Cr": 0.035, "B": 0.049, "O": 0.05}, "rms_displacement_by_axis_at_298_K_Å": {"Ga": {"c": 0.059, "perpendicular to c": 0.055}, "Cr": {"c": 0.054, "perpendicular to c": 0.05}, "B": {"c": 0.069, "perpendicular to c": 0.057}, "O": {"c": 0.073, "perpendicular to c": 0.059}}}, "ground_state": {"method": "r²SCAN+U", "program": "dft", "energy_above_hull_meV_per_atom": 0, "magnetic_order": "ferromagnetic"}, "notes_on_the_results": {"notes": ["The zone's boundary is listed only where a wave doubles the cell. The softest mode there has 67% of its kinetic energy on Ga and 26% on O, and moves the atoms mostly perpendicular to c. Ga moves furthest.", "The forces are those of its calculated ferromagnetic order at 0 K."]}, "run_times": {"this_property": ["r²SCAN+U single point, 13 runs (10 atoms, 128 k-points, spin-polarised): 12 to 26 s each on 4 vCPUs (AMD EPYC), summing to 5.0 min.", "r²SCAN+U single point, 38 runs (20 atoms, 64 k-points, spin-polarised): 10 to 20 s each on 16 vCPUs, summing to 9.2 min.", "PBEsol+U single point, 2 runs (10 atoms, spin-polarised): 6 s (100 k-points) and 13 s (448 k-points) on 4 vCPUs (AMD EPYC).", "PBEsol+U relaxation (10 atoms, 100 k-points, spin-polarised, 5 steps): 10 s on 4 vCPUs (AMD EPYC).", "PBEsol+U single point with band energies (10 atoms, 448 k-points, bands at 140 k-points, spin-polarised): 9 s on 16 vCPUs (AMD EPYC).", "PBEsol+U single point with band energies, 2 runs (10 atoms, 448 k-points, spin-polarised): 12 s (bands at 38 k-points) and 15 s (bands at 57 k-points) on 4 vCPUs (AMD EPYC).", "PBEsol+U DFPT permittivity and Born charges with their ground state (10 atoms, 100 k-points, 144-point k-mesh for the field's response in a reduced basis, 720-point k-mesh for the sum of the electric susceptibility, spin-polarised): 90 s on 16 vCPUs (Intel Xeon).", "phonopy, phonon spectrum and thermal properties from given force constants (10 atoms): 8 s on 4 vCPUs (AMD EPYC).", "phonopy, phonon density of states from given force constants (10 atoms): 5 s on 4 vCPUs (AMD EPYC).", "phonopy, phonon dispersion from given force constants (10 atoms): 2 s on 4 vCPUs (AMD EPYC).", "Together these used 3.3 vCPU-hours."]}}